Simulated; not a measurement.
{"formula": "K2Ag2SrCl6", "space_group": "C2/m", "property": "band gap", "method": {"name": "HSE06, without phonons or spin–orbit coupling, but for the values that name the coupling", "program": "dft"}, "notes": ["Coordinates of k are in the reciprocal axes of the conventional cell."], "structure": {"cell": {"a": 13.668, "b": 7.446, "c": 7.128, "beta": 117.56}, "sites": [["K", "4i", 0.2412, 0, 0.6719], ["Ag", "4i", 0.4282, 0, 0.2819], ["Sr", "2a", 0, 0, 0], ["Cl", "4i", 0.2267, 0, 0.0884], ["Cl", "8j", 0.0731, 0.2586, 0.3349]], "relaxed_in": "r²SCAN+rVV10", "starting_structure": "a calculated one from the Alexandria database"}, "values": {"band_gap_eV": 4.41, "gap_type": "indirect", "valence_top_at": "zone-boundary point k = (0, 0, 0.5)", "conduction_bottom_at": "Γ", "least_direct_gap_eV": 4.51, "least_direct_gap_at": "Γ", "band_gap_with_spin_orbit_eV": 4.38}, "ground_state": {"method": "r²SCAN+rVV10", "program": "dft", "energy_above_hull_meV_per_atom": 85, "band_gap_eV": 3.43, "magnetic_order": "none"}, "notes_on_the_results": {"notes": ["The gap with spin–orbit coupling is HSE06's, less the 0.03 eV that the coupling takes from the gap in r²SCAN on this structure."], "on_the_method": {"known_error": "In our tests on ten ionic halides to which it gave 4 to 6 eV, HSE06 was 1.1 to 2.6 eV narrower than the measured band gap."}}, "run_times": {"this_property": ["HSE06 single point with band energies (11 atoms, 16 k-points, bands at 3 k-points): 8 s on 16 vCPUs (AMD EPYC).", "r²SCAN single point, 2 runs (11 atoms): 11 s (30 k-points) and 19 s (135 k-points) on 4 vCPUs (Intel Xeon).", "r²SCAN single point with band energies (11 atoms, 30 k-points, bands at 76 k-points): 7 s on 16 vCPUs (Intel Xeon).", "r²SCAN single point with band energies (11 atoms, 30 k-points, bands at 21 k-points): 15 s on 4 vCPUs (Intel Xeon).", "r²SCAN+SOC single point with band energies (11 atoms, 30 k-points, with a search for the band edges over many further k-points): 23 s on 16 vCPUs (Intel Xeon).", "Together these used 13 vCPU-minutes.", "Of these, the runs added for a study of the band edges with spin–orbit coupling (methods run: r²SCAN, r²SCAN+SOC) used 11 vCPU-minutes.", "A calculation may also rest on runs that weren't added for it."]}}